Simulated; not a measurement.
{"formula": "Sr4GaBi", "space_group": "C2/c", "property": "band gap", "method": {"name": "HSE06, without phonons or spin–orbit coupling", "program": "dft", "known_error": "In our tests HSE06 closed several narrow gaps, of up to 0.3 eV, and an optical one of 0.75 eV. A zero can also be false where the real crystal has a lower symmetry."}, "caution": "The crystal's structure or ground state is in some doubt; see the notes after the results.", "structure": {"cell": {"a": 10.421, "b": 14.965, "c": 7.292, "beta": 121.7}, "sites": [["Sr", "8f", 0.1181, 0.1742, 0.09], ["Sr", "8f", 0.2081, 0.4401, 0.2813], ["Ga", "4e", 0, 0.0007, 0.25], ["Bi", "4e", 0, 0.6351, 0.25]], "relaxed_in": "r²SCAN", "starting_structure": "a calculated one from the Alexandria database"}, "values": {"band_gap_eV": 0.0}, "ground_state": {"method": "r²SCAN", "program": "dft", "energy_above_hull_meV_per_atom": 51, "band_gap_eV": 0.0, "band_gap_with_spin_orbit_eV": 0.0, "magnetic_order": "ferromagnetic", "kind_of_order_is_decided_in_this_method": false}, "notes_on_the_results": {"notes": ["Neither spin has a gap at the Fermi level in HSE06.", "The remaining notes are on the crystal's structure and ground state.", "The magnetic order is undecided, since a rougher run with opposed spins, which are slight within the atomic spheres, ended near or below parallel spins and wasn't followed up. DFT often gives a metal weak moments that the real one lacks, so this one's may not be real."]}, "run_times": {"this_property": ["HSE06 single point with band energies (12 atoms, 36 k-points, bands at 8 k-points, spin-polarised): 85 s on 32 vCPUs (Intel Xeon)."]}}